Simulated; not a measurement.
{"step": "CH2C(CH)NCH* → CHC(CH)NCH* + H*", "face": "CoSi₂(111)", "about": "Part of a network of reactions for the thermal atomic layer deposition of CoSi2 on itself. The slab was cut from the crystal at rev-vdW-DF2's lattice (a = 5.349 Å), and is 10.7 Å thick, with its lowest 50% of atoms held and Si outermost. In rev-vdW-DF2 it had the lowest surface energy of 18 endings of 9 low-index faces that aren't polar, each in its smallest cell, at chemical potentials midway between those of the film's equilibria with its two neighbouring solids. In rev-vdW-DF2's tests of this slab with Cl, CO and an adatom, a finer k-mesh than the energies' moved an energy of adsorption by up to 0.02 eV (1.6%), a wider cell (where the site was the same) by 0.01 eV (1.2%), and more held layers by 0.09 eV (7.5%), where the percentages are of those energies' mean size.", "method": "Plane-wave PAW DFT in our DFT code. rev-vdW-DF2 made the structures and vibrations, from starts that learned potentials proposed, and r²SCAN+rVV10, optB88-vdW and RPBE are single points on those structures. optB88-vdW is close kin to rev-vdW-DF2, so their agreement shows little, and RPBE has no dispersion, so it binds large fragments too weakly. A star marks what is adsorbed. Each fragment is alone in its cell on a clean face, where a film that grows is crowded and rough. Energies are electronic, with no zero-point energy unless they say so. The slab is Co36Si72, with its lowest 54 atoms held, in a cell of 1.12 nm² by 27.5 Å, with a dipole correction. Its k-mesh is 2×2 shifted for structures and 3×3 shifted for energies, which are extrapolated from a Gaussian smearing of 0.2 eV. Each energy had a search for lower electronic states. rev-vdW-DF2's also tested for a magnet, and the other methods have spin only where it found one. Wavenumbers are with the slab held still, so by the reduced mass the stretch of a bond to one of its atoms is too low, by up to about half where that atom is much the lighter. Reactants and products are each at their lowest found, and apart, from runs that aren't among those timed here. Atoms count as bonded within 1.22 times the sum of their covalent radii plus 0.1 Å, and hollows of different stacking aren't told apart.", "search": "The learned potential PET-MAD began 18 scans and 40 guesses with the bonds half made, and refined the lowest, which it also tried at 24 other places. Another learned potential climbed from 32 copies of the lowest tops. DFT tried 3 of the lowest paths, and a lower one may exist. Moves between sites and conformers are taken to be faster than the step. One calculator jumped between all these structures, which is the likely cause of any warning on its trajectory's energy.", "known_errors": ["Against 15 barriers of small molecules on Ru, Rh, Ir and NiAl, derived from measurements (three are those of functionals that match molecular beams, one of them RPBE), the mean absolute error was 0.41 eV (46% of the mean size) in rev-vdW-DF2, 0.50 (55%) in r²SCAN+rVV10, 0.35 (39%) in optB88-vdW and 0.16 (18%) in RPBE. On average rev-vdW-DF2 put the 7 from the gas 0.56 eV (77%) too low, the 5 splittings on the surface 0.29 eV (31%) too low and the 3 recombinations 0.28 eV (22%) too high. In rev-vdW-DF2, 29 differences between them of over 0.2 eV (0.87 on average) were 58% off, and 86% had the right sign. So rev-vdW-DF2 missed our pass mark (0.2 eV and 25%, with differences under 50% off and 85% right in sign). RPBE met it. Trends between faces are barely tested. No measured case had a halogen, a precursor or a large ligand, or was on Mo or a silicide.", "A random 162 steps were searched again on PET-MAD alone, about three times as hard and from another seed. In rev-vdW-DF2 its top was over 0.1 eV lower (about 14% of a typical barrier) in 24, and that much higher in 11. Only 10 of the lower ones were converged saddles that lead to the products, and those were at most 0.5 eV lower.", "As a test of the program alone, VASP made r²SCAN+rVV10 single points on the same structures for 1099 steps of smaller fragments without spin. Its barriers differed from our DFT code's by a mean 0.004 eV (0.6% of their mean size), and by at most 0.03."], "outcome": "The top is a saddle that was converged on DFT's forces, with a negative curvature along its mode. DFT relaxations from its two sides gave the structures before and after it. Those could stop at 0.05 eV/Å, so either may be a shelf and no true minimum.", "top_above_the_reactants_eV": {"rev-vdW-DF2": 0.92, "r²SCAN+rVV10": 0.91, "optB88-vdW": 1.0, "RPBE": 0.98, "range": "0.09 eV, 9% of their mean size (0.09 eV without RPBE)"}, "reaction_energy_eV": {"rev-vdW-DF2": 0.41, "r²SCAN+rVV10": 0.37, "optB88-vdW": 0.46, "RPBE": 0.45, "range": "0.09 eV, 21% of their mean size (0.09 eV without RPBE)", "signs": "agree"}, "rates": {"about": "By transition-state theory, at kT/h over the highest in free energy of the top and the two sides, with no tunnelling, diffusion or count of equivalent paths. Where two fragments meet, a constant is per site, and is to be multiplied by both coverages. The adsorbate's atoms vibrate harmonically on a rigid slab, with imaginary modes and those under 50 cm⁻¹ raised to that, which understates the entropy of what is loosely bound.", "°C": [200, 300, 400], "forward": {"rev-vdW-DF2_zero_point_change_to_the_top_eV": -0.18, "rev-vdW-DF2_prefactor_over_the_top_at_300_°C_per_s": "9.9e+12", "log10_rate_constant_per_s": {"rev-vdW-DF2": [5.0, 6.5, 7.5], "r²SCAN+rVV10": [5.1, 6.6, 7.6], "optB88-vdW": [4.2, 5.8, 6.9], "RPBE": [4.4, 6.0, 7.1], "range": [0.9, 0.8, 0.7], "range_without_RPBE": [0.9, 0.8, 0.7]}}, "backward": {"rev-vdW-DF2_zero_point_change_to_the_top_eV": -0.02, "rev-vdW-DF2_prefactor_over_the_top_at_300_°C_per_s": "9.4e+12", "log10_rate_constant_per_s": {"rev-vdW-DF2": [7.7, 8.7, 9.3], "r²SCAN+rVV10": [7.4, 8.4, 9.1], "optB88-vdW": [7.4, 8.4, 9.1], "RPBE": [7.5, 8.5, 9.2], "range": [0.3, 0.3, 0.2], "range_without_RPBE": [0.3, 0.3, 0.2]}}}, "in_rev-vdW-DF2": {"apart": {"CH2C(CH)NCH*": "C to 1 Si (×2); C to 1 Co and 1 Si", "CHC(CH)NCH*": "C to 1 Si; C to 1 Co and 1 Si (×2)", "H*": "H to 1 Co and 1 Si"}, "along_the_path": {"before": {"eV_against_the_top_on_the_structures_mesh": -0.43, "parting_C7–H8_Å": 1.13, "bonded": "C to 1 Si; C to 1 Co and 1 Si (×2)"}, "top": {"eV_against_the_top_on_the_structures_mesh": 0.0, "parting_C7–H8_Å": 1.68, "bonded": "C to 1 Si; C to 1 Co and 1 Si (×2); H to 1 Co"}, "after": {"eV_against_the_top_on_the_structures_mesh": -0.11, "parting_C7–H8_Å": 2.15, "bonded": "C to 1 Si; C to 1 Co and 1 Si (×2); H to 1 Co and 1 Si"}}, "at_the_top": {"bonds_to_the_slab_Å": {"C1–Si(s)": [1.94], "C5–Si(s)": [1.83], "C5–Co(s)": [2.23], "C7–Si(s)": [1.89], "C7–Co(s)": [2.09], "H8–Co(s)": [1.53]}, "own_bonds_Å": {"C1–H2": 1.1, "C1–N3": 1.29, "N3–C4": 1.36, "C4–C5": 1.42, "C5–H6": 1.09, "C4–C7": 1.48, "C7–H9": 1.1}, "bader_charge_e": -2.08, "bader_charges_e": {"C1": 0.07, "H2": 0.07, "N3": -1.16, "C4": 0.46, "C5": -0.82, "H6": 0.07, "C7": -0.76, "H8": -0.09, "H9": 0.08}, "work_function_eV": {"clean": 5.15, "with_it": 4.68}, "d_band_centre_of_the_bonded_atoms_when_clean_eV": -1.26, "largest_move_of_a_slab_atom_Å": 0.22, "wavenumbers_cm-1": "789i 135 213 240 298 329 404 456 488 545 572 686 700 723 825 841 894 1094 1111 1207 1251 1320 1513 1800 2973 2993 3074", "structure_Å": "C1 0.00 0.00 1.92; H2 0.47 0.78 2.54; N3 -0.92 -0.73 2.45; C4 -1.47 -1.75 1.74; C5 -0.69 -2.87 1.39; H6 0.15 -3.12 2.04; C7 -2.87 -1.57 1.30; H8 -3.64 -3.03 0.97; H9 -3.57 -1.49 2.15; Si(s) 0.49 -0.22 0.06; Co(s) 0.39 -2.47 -0.52; Si(s) -1.45 -3.85 0.03; Co(s) -3.30 -2.61 -0.47; Si(s) -3.28 -0.27 -0.01"}}, "run_times": ["a search for a fragment's poses with the learned potential PET-MAD (117 atoms): 1,221 s on 16 vCPUs (AMD EPYC).", "a search for a step's saddles with the learned potential PET-MAD (117 atoms): 590 s on 16 vCPUs (AMD EPYC).", "rev-vdW-DF2 search for a saddle and its ends in our DFT code, with the learned potential PET-MAD choosing the steps, 2 runs (117 atoms): 681 to 720 s each on 16 vCPUs (AMD EPYC).", "rev-vdW-DF2 relaxation of a slab in our DFT code (108 atoms): 32 s on 16 vCPUs (AMD EPYC).", "rev-vdW-DF2 single point on a slab in our DFT code, with a search for lower electronic states, 3 runs (108 to 117 atoms): 19 to 248 s each on 16 vCPUs (AMD EPYC).", "r²SCAN+rVV10 single point on a slab in our DFT code, with a search for lower electronic states, 2 runs (108 to 117 atoms): 115 to 135 s each on 16 vCPUs (AMD EPYC).", "optB88-vdW single point on a slab in our DFT code, with a search for lower electronic states, 2 runs (108 to 117 atoms): 45 to 48 s each on 16 vCPUs (AMD EPYC).", "RPBE single point on a slab in our DFT code, with a search for lower electronic states, 2 runs (108 to 117 atoms): 34 s each on 16 vCPUs (AMD EPYC).", "searches for saddles and their ends with a learned potential, and not DFT (117 atoms): 20 s on one shared H100.", "rev-vdW-DF2 force constants of an adsorbate by finite differences in our DFT code, 2 runs (117 atoms): 469 to 480 s each on 16 vCPUs (AMD EPYC)."]}